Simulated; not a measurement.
{"material": "amorphous Al₅₈Sr₂₈Si₁₄ oxynitride with 47% N", "family": "silicate glasses and oxynitrides", "design": {"base": "Al", "second": "Si", "second_percent": 14, "third": "Sr", "third_percent": 28, "fourth": null, "fourth_percent": 0, "nitrogen": 47}, "nominal_atomic_percent": {"Al": 26.88, "N": 25.22, "O": 28.44, "Si": 6.49, "Sr": 12.98}, "method": "One cell of this glass, which learned potentials quenched from the melt and DFT then relaxed. One cell's values scatter about the glass's. Springs kept the hot anions from pairing. So fast a quench leaves more disorder than a real glass has, and the composition may really crystallise or unmix. VASP then calculated the cells in r²SCAN+rVV10 at one k-point, without spin. A cell counts as relaxed if no force is over 0.15 eV/Å. A learned potential proposes how the ions follow a strain or a field, and directions in which it slides are pinned. That can leave one cell's modulus a fifth too high. The moduli are Voigt's averages, an upper bound. Neighbours are counted within 1.32 times the cation's usual distance to its three nearest anions, and their means are over the cations. The mean bond length averages each kind of bond's median. The formation energy is from the elements' crystals and molecules, whose runs had their own cutoff and k-meshes, with no correction. The electrons' responses are plain r²SCAN's. The spectrum is of independent electrons on a finer mesh, with the empty bands raised by HSE06's shift. Tauc's line is fitted where α is 30,000 to 200,000 per cm, and no gap is given where it ends well below the cells' lowest transitions. The index is at 633 nm, from ε∞ in a finite field, with that spectrum's dispersion.", "check_against_measurements": {"summary": "Against measurements on dense films and bulk glasses of oxides and oxynitrides, this method's mean error, and its root-mean-square error in a change, were: density 1% low and 5% (45 cases); Young's modulus 18% low and 21% (29 cases); index 1% high and 3% (34 cases); dielectric constant κ 3% low and 37% (76 cases); Tauc gap 13% low and 23% (31 cases, and 1 with no value). Over amorphous materials of all sorts, they were 1% high and 2% for 50 bond lengths, and 1% high and 13% for 53 coordination numbers. No formation energy or thermal conductivity was compared.", "properties": {"density": {"bar": "met", "least_change_taken_as_resolved": "12%"}, "Young's modulus": {"bar": "missed, with an error in a change of 21% (23% among films), against a bar of 11% and 64% for predicting no change", "least_change_taken_as_resolved": "26%"}, "refractive index": {"bar": "missed, with an error in a change of 4.1% among films, against a bar of 3.5% and 19% for predicting no change", "least_change_taken_as_resolved": "7%"}, "dielectric constant κ": {"bar": "missed, with an error in a change of 37% (45% among films), against a bar of 15% and 90% for predicting no change", "least_change_taken_as_resolved": "45%"}, "Tauc gap": {"bar": "missed, with an error in a change of 23%, against a bar of 9% and 39% for predicting no change", "least_change_taken_as_resolved": "26%"}, "mean bond length": {"bar": "missed, with an error in a change of 2.7% among films, against a bar of 2% and 22% for predicting no change", "least_change_taken_as_resolved": "4%"}, "mean coordination number": {"bar": "missed, with an error in a change of 13% (15% among films), against a bar of 10% and 69% for predicting no change", "least_change_taken_as_resolved": "17%"}}}, "atoms_in_the_cell": {"Al": 25, "N": 25, "O": 27, "Si": 7, "Sr": 13}, "density_g_per_cm3": 3.6, "youngs_modulus_gpa": 134.63, "mean_coordination": 4.8, "mean_bond_length_angstrom": 2.135, "formation_energy_ev_per_atom": -2.236, "static_dielectric_constant": 10.956, "refractive_index": 1.886, "tauc_gap_ev": 4.229, "bulk_modulus_gpa": 98.391, "shear_modulus_gpa": 52.923, "electronic_dielectric_constant": 3.45, "hse06_gap_between_levels_at_gamma_ev": 3.502, "failures": [], "structure_from_the_learned_potential": {"cubic_cell_side_angstrom": 10.899, "positions_angstrom": {"Al": [[8.907, 5.737, 7.052], [8.059, 8.247, 3.012], [5.779, 2.86, 7.746], [4.389, 3.796, 2.142], [2.058, 6.116, 4.755], [6.726, 10.694, 8.047], [5.827, 5.68, 8.207], [8.167, 5.028, 9.548], [10.493, 3.73, 9.506], [5.233, 9.899, 3.261], [5.008, 6.758, 3.113], [5.165, 3.701, 10.126], [5.751, 6.334, 0.281], [10.354, 6.49, 3.235], [5.173, 0.918, 0.864], [3.934, 0.737, 8.969], [8.963, 5.676, 1.07], [0.571, 9.139, 4.11], [4.139, 5.804, 6.289], [4.239, 0.258, 6.159], [9.26, 2.263, 7.845], [3.488, 8.369, 4.327], [5.382, 3.498, 5.04], [7.876, 10.455, 1.823], [9.979, 8.329, 5.97]], "N": [[1.024, 10.198, 2.801], [4.41, 2.532, 8.912], [0.764, 5.38, 3.769], [5.307, 2.795, 0.842], [6.736, 10.863, 0.471], [8.922, 5.306, 2.857], [10.734, 1.643, 6.948], [7.126, 9.793, 3.358], [3.984, 6.496, 4.611], [5.438, 1.833, 5.933], [7.645, 6.406, 8.299], [9.464, 4.373, 10.843], [9.443, 4.206, 7.964], [5.316, 4.441, 6.755], [4.889, 10.6, 7.827], [0.147, 9.943, 5.773], [7.402, 1.648, 7.893], [4.811, 5.544, 9.845], [4.394, 9.814, 4.953], [10.804, 9.781, 0.34], [9.733, 8.118, 4.015], [4.308, 8.366, 2.648], [9.73, 7.837, 9.554], [7.274, 9.265, 9.145], [8.269, 8.707, 1.063]], "O": [[2.283, 7.781, 10.031], [1.28, 4.199, 9.519], [4.577, 0.379, 2.408], [8.142, 2.197, 5.288], [0.405, 1.637, 4.43], [7.449, 5.93, 0.208], [6.871, 6.906, 3.57], [6.484, 4.312, 3.91], [9.328, 0.535, 2.02], [7.268, 10.652, 6.242], [0.77, 1.388, 1.237], [9.946, 2.006, 9.497], [4.937, 7.006, 7.318], [8.615, 8.57, 7.042], [3.982, 0.188, 10.663], [6.764, 3.92, 9.203], [2.37, 5.493, 6.457], [5.725, 8.118, 0.135], [8.228, 5.511, 5.46], [2.195, 0.807, 8.76], [2.667, 3.76, 1.629], [4.112, 3.36, 3.842], [2.444, 0.885, 5.931], [4.927, 5.609, 1.768], [10.272, 7.004, 1.286], [10.347, 6.723, 6.616], [1.78, 7.934, 4.595]], "Si": [[0.032, 10.881, 1.62], [7.072, 1.389, 6.165], [8.357, 8.017, 8.595], [6.933, 9.218, 10.834], [0.731, 0.747, 5.841], [9.867, 8.39, 0.266], [7.647, 5.395, 3.954]], "Sr": [[6.371, 8.405, 5.851], [0.128, 10.637, 8.846], [9.124, 0.207, 4.475], [2.637, 1.345, 3.434], [2.353, 3.017, 7.434], [2.361, 2.256, 10.701], [4.28, 8.452, 9.046], [7.974, 2.169, 10.869], [0.952, 6.552, 8.442], [2.558, 5.814, 0.374], [2.634, 9.382, 0.979], [10.205, 3.681, 5.313], [0.238, 3.544, 2.145]]}}, "structure_relaxed_by_dft": {"cubic_cell_side_angstrom": 10.88, "positions_angstrom": {"Al": [[8.89, 5.731, 7.036], [8.05, 8.233, 3.015], [5.769, 2.855, 7.728], [4.392, 3.788, 2.135], [2.065, 6.101, 4.74], [6.718, 10.685, 8.037], [5.814, 5.656, 8.2], [8.16, 5.016, 9.519], [10.466, 3.712, 9.484], [5.222, 9.885, 3.252], [5.01, 6.747, 3.109], [5.152, 3.697, 10.108], [5.733, 6.316, 0.281], [10.351, 6.489, 3.216], [5.17, 0.922, 0.86], [3.928, 0.727, 8.947], [8.944, 5.677, 1.059], [0.579, 9.118, 4.118], [4.133, 5.787, 6.276], [4.229, 0.26, 6.14], [9.229, 2.255, 7.832], [3.482, 8.352, 4.31], [5.376, 3.489, 5.023], [7.859, 10.436, 1.828], [9.972, 8.305, 5.965]], "N": [[1.012, 10.178, 2.808], [4.4, 2.522, 8.895], [0.792, 5.369, 3.714], [5.322, 2.793, 0.842], [6.728, 10.848, 0.468], [8.921, 5.299, 2.847], [10.707, 1.643, 6.941], [7.112, 9.775, 3.36], [3.985, 6.488, 4.602], [5.42, 1.829, 5.915], [7.625, 6.395, 8.28], [9.458, 4.377, 10.82], [9.408, 4.197, 7.959], [5.32, 4.431, 6.731], [4.885, 10.571, 7.807], [0.153, 9.922, 5.777], [7.381, 1.654, 7.865], [4.78, 5.533, 9.831], [4.384, 9.798, 4.938], [10.777, 9.774, 0.339], [9.719, 8.107, 4.019], [4.302, 8.35, 2.633], [9.71, 7.803, 9.547], [7.278, 9.259, 9.131], [8.256, 8.69, 1.07]], "O": [[2.255, 7.784, 10.035], [1.272, 4.183, 9.486], [4.567, 0.387, 2.4], [8.126, 2.195, 5.263], [0.395, 1.639, 4.417], [7.429, 5.907, 0.201], [6.863, 6.888, 3.564], [6.488, 4.283, 3.886], [9.307, 0.55, 2.018], [7.259, 10.631, 6.23], [0.788, 1.384, 1.241], [9.905, 1.992, 9.49], [4.919, 6.987, 7.313], [8.604, 8.547, 7.025], [3.982, 0.2, 10.641], [6.738, 3.929, 9.169], [2.363, 5.465, 6.437], [5.719, 8.098, 0.126], [8.217, 5.488, 5.449], [2.191, 0.78, 8.736], [2.671, 3.74, 1.61], [4.101, 3.358, 3.833], [2.437, 0.9, 5.912], [4.919, 5.592, 1.771], [10.261, 6.996, 1.287], [10.342, 6.698, 6.612], [1.783, 7.916, 4.602]], "Si": [[0.028, 10.867, 1.622], [7.051, 1.388, 6.143], [8.339, 7.996, 8.578], [6.926, 9.204, 10.817], [0.727, 0.746, 5.833], [9.852, 8.378, 0.269], [7.644, 5.378, 3.938]], "Sr": [[6.347, 8.399, 5.847], [0.114, 10.61, 8.823], [9.109, 0.19, 4.48], [2.616, 1.377, 3.405], [2.344, 3.016, 7.418], [2.349, 2.26, 10.659], [4.256, 8.433, 9.037], [7.976, 2.186, 0.043], [0.961, 6.516, 8.455], [2.53, 5.855, 0.476], [2.633, 9.407, 0.978], [10.198, 3.674, 5.308], [0.223, 3.526, 2.126]]}}, "run_times": ["melt and quench on the learned potential PET-MAD-S 1.6 (with VASP's single points, to correct its pressure), 6 runs (97 to 104 atoms): 5,603 to 7,976 s each on 4 vCPUs (AMD EPYC).", "r²SCAN+rVV10 relaxation in VASP, 6 runs (97 to 104 atoms): 249 to 495 s each on 16 vCPUs (AMD EPYC).", "r²SCAN response to a field in VASP, 4 runs (97 to 104 atoms): 796 to 2,337 s each on 16 vCPUs (AMD EPYC, Intel Xeon).", "r²SCAN+rVV10 force constants in VASP, 4 runs (97 to 104 atoms): 403 to 701 s each on 16 vCPUs (AMD EPYC, Intel Xeon).", "r²SCAN+rVV10 elastic constants in VASP, 6 runs (97 to 104 atoms): 475 to 977 s each on 16 vCPUs (AMD EPYC, Intel Xeon).", "HSE06 levels in VASP, 4 runs (97 to 104 atoms): 87 to 143 s each on 16 vCPUs (AMD EPYC).", "r²SCAN optical spectrum in VASP, 4 runs (97 to 104 atoms): 234 to 587 s each on 16 vCPUs (AMD EPYC, Intel Xeon)."]}